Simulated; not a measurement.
{"formula": "ErRuGa3", "space_group": "Pm-3m", "property": "Bader charges", "method": {"name": "r²SCAN, with Bader's analysis of the density", "program": "our DFT code", "known_error": "In our tests on ten compounds of lanthanides with 4f in the core, our DFT code's charge on the lanthanide was 0.03 to 0.08 e higher than VASP's, and no other element's differed by more."}, "notes": ["Sites are numbered by element in the order of the structure's list, and are given only where an element's atoms differ by 0.05 e or more.", "A Bader charge is not an oxidation state: in a salt it's usually smaller, and in an alloy it also counts how the atoms share the space.", "Our own script averages the atoms' charges, and gives any maximum of the density on a bond between two like atoms of a non-metal or metalloid to those atoms.", "Electrons between the atoms, as in an electride, count as an atom's unless the density has a maximum there.", "The remaining notes are on the crystal's structure and ground state.", "Er is calculated as trivalent, with its 4f electrons held in the core, so their moment and levels are left out. Its PAW file is pslibrary's, regenerated with an added f projector that was set by agreement with VASP."], "structure": {"cell": {"a": 6.345}, "sites": [["Er", "3c", 0, 0.5, 0.5], ["Ru", "3d", 0.5, 0, 0], ["Ga", "1b", 0.5, 0.5, 0.5], ["Ga", "8g", 0.2113, 0.2113, 0.2113]], "relaxed_in": "r²SCAN", "starting_structure": "a calculated one from the Materials Project"}, "values": {"mean_charges_e": {"Er": 1.52, "Ru": -1.01, "Ga": -0.17}, "charges_of_unlike_sites_e": {"Ga1": -0.64, "Ga2": -0.11}, "mean_basin_volumes_Å3": {"Er": 15.0, "Ru": 19.6, "Ga": 16.8}}, "ground_state": {"method": "r²SCAN", "program": "our DFT code", "energy_above_hull_meV_per_atom": 0, "magnetic_order_without_4f_moments": "none"}, "run_times": {"this_property": ["Our DFT code, r²SCAN single point with Bader charges (15 atoms, 500 k-points): 39 s on 4 vCPUs (AMD EPYC)."]}}